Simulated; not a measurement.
{"formula": "Ni15Cu4Ge", "space_group": "P4/mmm", "property": "band gap", "method": {"name": "HSE06, without phonons or spin–orbit coupling", "program": "dft", "known_error": "In our tests HSE06 closed several narrow gaps, of up to 0.3 eV, and an optical one of 0.75 eV. A zero can also be false where the real crystal has a lower symmetry."}, "notes": ["The remaining notes are on the crystal's structure and ground state.", "r²SCAN can give a metal moments that are too large, or that the real one lacks, and can choose the wrong order."], "caution": "The crystal's structure or ground state is in some doubt; see the notes after the results.", "values": {"band_gap_eV": 0.0}, "structure": {"cell": {"a": 3.515, "c": 17.44}, "sites": [["Ni", "1a", 0, 0, 0], ["Ni", "2e", 0, 0.5, 0.5], ["Ni", "2g", 0, 0, 0.201], ["Ni", "2g", 0, 0, 0.4005], ["Ni", "4i", 0, 0.5, 0.1011], ["Ni", "4i", 0, 0.5, 0.3007], ["Cu", "2h", 0.5, 0.5, 0.2015], ["Cu", "2h", 0.5, 0.5, 0.4002], ["Ge", "1c", 0.5, 0.5, 0]], "relaxed_in": "r²SCAN", "starting_structure": "a calculated one from the Alexandria database"}, "ground_state": {"method": "r²SCAN", "program": "dft", "energy_above_hull_meV_per_atom": 51, "band_gap_eV": 0.0, "magnetic_order": "ferromagnetic", "kind_of_order_is_decided_in_this_method": false}, "notes_on_the_results": {"notes": ["Neither spin has a gap at the Fermi level in HSE06.", "The remaining notes are on the crystal's structure and ground state.", "The magnetic order is undecided, since the lowest states are too close to rank with confidence."]}, "run_times": {"this_property": ["HSE06 single point with band energies (20 atoms, 98 k-points, bands at 14 k-points, spin-polarised): 2.0 min on 32 vCPUs (Intel Xeon).", "HSE06 single point (20 atoms, 98 k-points, spin-polarised): 1.8 min on 16 vCPUs (AMD EPYC).", "Together these used 91 vCPU-minutes."]}}